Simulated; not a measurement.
{"formula": "InAl3As4", "space_group": "P-43m", "property": "thermal expansion", "method": {"name": "the quasi-harmonic approximation to first order (Grüneisen's relation), by finite displacements in r²SCAN", "program": "The DFT code for the forces and stresses, with our own scripts for the phonons and their sums", "known_error": "In our test of r²SCAN on 31 insulators without moments, mostly simple and all bonded in three dimensions, the mean coefficient near 300 K was typically 9% from the measured one, and nine in ten were within 20%."}, "notes": ["The phonons are frozen waves at 5 special wavevectors, in supercells of up to 32 atoms, with the crystal pulled and pushed by up to 0.8%.", "The modes and the stiffness are kept as at 0 K, so above 300 K a real crystal's coefficient usually rises further than these do.", "The full quasi-harmonic approximation, which lets the crystal soften as it swells and here, as a simplification, takes each frequency as a straight line in the strain, tends to overshoot in insulators.", "The listed modes are at the volume of 0 K, and their Grüneisen parameters are for pressure from all sides. A single mode's is less sure than a group's, above all at a low frequency.", "Left out are defects, melting and other changes of phase, and any anharmonicity beyond the modes' shift with strain.", "A mean coefficient is over the directions, and at one temperature unless a range is named. The bulk moduli are Reuss's bound. Those at 0 and 300 K are the static lattice's at those temperatures' volumes, so they have only the softening that comes from swelling. The modes are grouped by frequency, and their Grüneisen parameters are weighted by heat capacity. Those, the thermal pressures and any compliances are at the volume of 0 K with zero-point motion, and the mean coefficient is the thermal pressure over three times the modulus there.", "Wavevectors q are in the reciprocal axes of the conventional cell.", "The remaining notes are on the crystal's structure and ground state.", "The gap in r²SCAN is typically 20 to 30% too narrow, by our tests."], "structure": {"cell": {"a": 5.78}, "sites": [["In", "1a", 0, 0, 0], ["Al", "3c", 0, 0.5, 0.5], ["As", "4e", 0.2606, 0.2606, 0.2606]], "relaxed_in": "r²SCAN", "starting_structure": "an ordered model of a disordered alloy, made by putting other elements into a structure from the Materials Project or the Crystallography Open Database and relaxing it with the learned potential PET-OMat"}, "values": {"mean_linear_expansion_at_300_K_1e-6_per_K": 4.9, "mean_linear_expansion_by_temperature_1e-6_per_K": {"100 K": 1.3, "200 K": 3.9, "300 K": 4.9, "400 K": 5.3, "500 K": 5.5, "700 K": 5.7, "1000 K": 5.8, "1300 K": 5.9}, "mean_linear_expansion_from_300_to_1000_K_1e-6_per_K": 5.6, "fully_quasi_harmonic_expansion_at_300_K_1e-6_per_K": 5.0, "mean_gruneisen_parameter_at_300_K": 0.67, "mean_frequency_by_third_of_the_modes_cm-1": {"lowest": 89, "middle": 212, "highest": 341}, "gruneisen_parameter_by_third_of_the_modes": {"lowest": -0.3, "middle": 1.1, "highest": 1.4}, "part_of_mean_expansion_by_third_of_the_modes_1e-6_per_K": {"lowest": -0.9, "middle": 2.8, "highest": 3.0}, "thermal_pressure_at_300_K_MPa_per_K": 1.0, "zero_point_swelling_percent_of_volume": 0.41, "volume_at_300_K_Å3_per_atom": 24.29, "density_at_300_K_g_per_cm3": 4.23, "static_bulk_modulus_GPa": 71, "bulk_modulus_at_0_K_GPa": 70, "bulk_modulus_at_300_K_GPa": 69, "heat_capacity_at_constant_pressure_at_300_K_J_per_K_mol_atoms": 22.5, "specific_heat_at_300_K_J_per_g_K": 0.364, "calculated_wavevectors": [{"at": "q = (1/4, 0, 0)", "percent_of_zone": 12.5, "modes_as_cm-1_and_gruneisen_parameter": [[45, 0.0], [45, 0.0], [67, 0.8], [83, -0.9], [83, -0.9], [92, -0.3], [117, -0.6], [117, -0.6], [120, -0.7], [190, 1.13], [201, 1.2], [203, 1.23], [218, 1.25], [218, 1.25], [236, 1.2], [313, 1.69], [313, 1.69], [313, 1.74], [339, 1.44], [339, 1.44], [350, 1.22], [350, 1.22], [363, 1.36], [381, 0.99]]}, {"at": "q = (1/4, 1/4, 0)", "percent_of_zone": 25.0, "modes_as_cm-1_and_gruneisen_parameter": [[47, -0.5], [62, 0.0], [82, 0.0], [83, -0.9], [94, -0.4], [110, -0.6], [110, 0.6], [118, -0.4], [135, -0.2], [184, 1.11], [185, 1.13], [197, 1.22], [216, 1.27], [220, 1.29], [237, 1.17], [313, 1.65], [314, 1.66], [318, 1.64], [336, 1.42], [341, 1.4], [345, 1.33], [352, 1.38], [354, 1.23], [371, 1.1]]}, {"at": "q = (1/2, 1/4, 0)", "percent_of_zone": 25.0, "modes_as_cm-1_and_gruneisen_parameter": [[68, -0.3], [71, -0.4], [83, 0.1], [92, -0.4], [99, -0.2], [108, -0.3], [123, 0.0], [137, -0.1], [148, 0.8], [155, 1.0], [186, 1.17], [188, 1.08], [216, 1.29], [217, 1.3], [240, 1.16], [313, 1.61], [323, 1.5], [323, 1.48], [328, 1.39], [329, 1.46], [340, 1.55], [343, 1.42], [356, 1.4], [366, 1.08]]}, {"at": "q = (1/2, 1/4, 1/4)", "percent_of_zone": 25.0, "modes_as_cm-1_and_gruneisen_parameter": [[61, -0.8], [70, -0.3], [79, 0.0], [80, -0.7], [94, -0.4], [99, -0.6], [108, 0.0], [126, -0.1], [166, 0.9], [171, 0.94], [189, 0.89], [191, 0.93], [218, 1.32], [219, 1.33], [237, 1.17], [316, 1.57], [327, 1.5], [328, 1.51], [330, 1.39], [332, 1.37], [342, 1.42], [347, 1.46], [353, 1.4], [362, 1.12]]}, {"at": "q = (1/2, 1/2, 1/4)", "percent_of_zone": 12.5, "modes_as_cm-1_and_gruneisen_parameter": [[63, -0.8], [63, -0.8], [73, -0.2], [80, -0.9], [84, -0.8], [99, -0.2], [99, -0.2], [99, -0.2], [184, 0.91], [188, 0.81], [188, 0.81], [194, 0.87], [221, 1.33], [221, 1.33], [233, 1.2], [328, 1.46], [328, 1.46], [329, 1.48], [329, 1.43], [343, 1.21], [343, 1.21], [343, 1.58], [347, 1.47], [360, 1.28]]}]}, "ground_state": {"method": "r²SCAN", "program": "dft", "energy_above_hull_meV_per_atom": 11, "magnetic_order": "none"}, "notes_on_the_results": {"notes": ["As a check, a set that samples the zone more coarsely (2 special wavevectors, in supercells of up to 32 atoms) gives a mean coefficient of 4.9 × 10⁻⁶/K and a mean Grüneisen parameter of 0.67. Both sets were chosen by the learned potentials PET-OMAD and PET-MAD, which give 3.6 and 4.9 × 10⁻⁶/K for the mean coefficient, on structures that the potentials relaxed and DFT didn't.", "In the coarser set of wavevectors, the Grüneisen parameters of the groups of modes differ by up to 0.02, and their mean frequencies by up to 1%.", "Modes with a negative Grüneisen parameter cancel 17% of what the rest adds to the mean coefficient. In the coarser set that share is 17%.", "In DFT the crystal has no imaginary mode at the wavevectors that were calculated for these numbers, near the volume that zero-point motion gives it. It is stable throughout the zone in the learned potentials PET-OMAD, PET-MAD and PET-OMat, on structures that the potentials relaxed and DFT didn't.", "A separate calculation of its harmonic spectrum, by frozen waves, found no imaginary mode at its own wavevectors."]}, "run_times": {"this_property": ["The learned potential PET-OMAD, relaxation, and quasi-harmonic phonons in supercells (8-atom unit cell): 38 s on 4 vCPUs (Intel Xeon).", "The learned potential PET-MAD, relaxation, and quasi-harmonic phonons in supercells (8-atom unit cell): 79 s on 4 vCPUs (AMD EPYC).", "The learned potential PET-OMat, relaxation, and quasi-harmonic phonons in supercells (8-atom unit cell): 58 s on 4 vCPUs (AMD EPYC).", "r²SCAN single point, 8 runs (8 atoms, 108 k-points): 7 to 10 s each on 4 vCPUs (AMD EPYC), summing to 65 s.", "r²SCAN single point, 56 runs (32 atoms): from 24 s (36 k-points) to 57 s (48 k-points, 528 eV cutoff) on 16 vCPUs, summing to 35 min.", "Together these used 9.7 vCPU-hours."]}}